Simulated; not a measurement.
{"formula": "La3Ir2Sn7", "space_group": "Cmmm", "property": "electric field gradients and quadrupole couplings", "method": {"name": "r²SCAN", "program": "dft", "known_error": "These runs use's own PAW data, which differ from the ground state's."}, "notes": ["The gradients are for atoms at rest. Vzz is the tensor's principal value of largest size. A coupling is the size of eQVzz/h, for the isotope's tabulated quadrupole moment Q (Stone, IAEA, INDC(NDS)-0833, 2021). A site's number counts its element's sites in the structure's order.", "Spin–orbit coupling is left out, which can move the gradients at and beside Ir and Sn. In our tests it moved some heavy elements' by next to nothing, and Bi's in Bi₂Se₃ by over half."], "caution": "Some of these results are doubtful; see the notes after them.", "structure": {"cell": {"a": 4.703, "b": 28.216, "c": 4.663}, "sites": [["La", "2a", 0, 0, 0], ["La", "4j", 0, 0.3182, 0.5], ["Ir", "4i", 0, 0.1293, 0], ["Sn", "2c", 0.5, 0, 0.5], ["Sn", "4i", 0, 0.2205, 0], ["Sn", "4i", 0, 0.413, 0], ["Sn", "4j", 0, 0.0862, 0.5]], "relaxed_in": "r²SCAN", "starting_structure": "a guess, made by putting other elements into another crystal's structure, and relaxing or resizing it with learned potentials"}, "values": {"sites": {"La1": {"Vzz_1e21_V_per_m2": -3.2, "asymmetry": 0.36, "isotope": "139La", "quadrupole_coupling_size_MHz": 15.9, "highest_NQR_line_MHz": 3.37}, "La2": {"Vzz_1e21_V_per_m2": -1.85, "asymmetry": 0.62, "isotope": "139La", "quadrupole_coupling_size_MHz": 9.23, "highest_NQR_line_MHz": 1.9}, "Ir": {"Vzz_1e21_V_per_m2": -3.88, "asymmetry": 0.18, "Vzz_axis": "along b (towards a neighbouring Sn)", "isotope": "191Ir", "quadrupole_coupling_size_MHz": 76.5, "highest_NQR_line_MHz": 38.4}, "Sn1": {"Vzz_1e21_V_per_m2": 11.7, "asymmetry": 0.02}, "Sn2": {"Vzz_1e21_V_per_m2": 15.8, "asymmetry": 0.39}, "Sn3": {"Vzz_1e21_V_per_m2": 26.2, "asymmetry": 0.22}, "Sn4": {"Vzz_1e21_V_per_m2": 27.8, "asymmetry": 0.12}}}, "ground_state": {"method": "r²SCAN", "program": "dft", "energy_above_hull_meV_per_atom": 21, "magnetic_order": "none"}, "notes_on_the_results": {"notes": ["At Ir, a coarser mesh of k-points changes the gradient by 10%.", "By Löwdin's projections in the DFT code, Ir's d orbitals hold 8.21 electrons, and dxy + dx²−y² − (dxz + dyz)/2 − dz² is −0.07, with z along the axis of Vzz. These counts move charge from anions to cations, so they compare only between sites with like neighbours, and to about 0.03 electron. A positive imbalance makes Vzz more positive, but uneven p orbitals, which aren't counted, often outweigh it.", "The gradient at Ir is less sure than the known error says.", "At La1, La2, Sn1, Sn2, Sn3 and Sn4, a coarser mesh of k-points may change the gradient by up to a quarter, or by 0.04 × 10²¹ V/m² where it is small."]}, "run_times": {"this_property": ["r²SCAN single point with electric field gradients (12 atoms, 630 k-points): 3.5 min on 4 vCPUs (Intel Xeon).", "r²SCAN single point with electric field gradients on a coarser k-mesh as a check (12 atoms, 288 k-points): 37 s on 4 vCPUs (Intel Xeon).", "r²SCAN single point (12 atoms, 288 k-points): 23 s on 16 vCPUs (AMD EPYC).", "Together these used 23 vCPU-minutes."]}}